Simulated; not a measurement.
{"formula": "Ge4Se3S", "space_group": "P-1", "property": "a dopant's or impurity's charge states, levels and formation energy", "of": {"defect": "As on Ge's site", "site": ["Ge", "2i", 0.2437, 0.8702, 0.3798]}, "series": ["Guests on Ge's site in Ge4Se3S (P-1)", "As on Ge's site in different crystals"], "results": {"r²SCAN+rVV10": {"method": {"name": "r²SCAN+rVV10 supercell at one k-point, searched from several starting structures in PBEsol, corrected for its size, and set against HSE06's band edges, with the energies of the states that are stable or nearly so from a larger supercell of 144 atoms at four k-points", "program": "VASP 6.6.1 for the supercells and the alignment of the band edges, and our DFT code for the host's permittivities, gap in HSE06 and competing phases, with our own scripts for the search, the relaxations and the size correction", "known_error": "As it's run here, 16 levels of single donors were 0.12 eV from measured ones on average, or 39% of their mean depth. It gave no value for 4 more, which may be the harder ones. The tests of the method as it's run here weren't blind: the calculation, and our rules for which values count, were refined after results on those cases had been seen, though nothing was fitted to them. With earlier builds and no larger supercell, a blind test missed our pass mark on 20 donors, whose depths were 0.15 eV from measured ones on average (75% of the mean depth). Formation energies were checked only for 8 interstitial 3d metals in Si, and were 0.43 eV (16%) from measured ones on average, and mostly too low.", "formation_energies": "They are VASP's, all lowered by 0.01 eV, which is our DFT code's difference from it on single points at a charge of +1, each with its own elements. That is because VASP's PAW files here are lighter."}, "values": {"host_band_gap_in_HSE06_eV": 1.46, "stable_charges": [1, -1], "transition_levels": [{"charges": "+1/-1", "above_valence_band_eV": 0.88, "below_conduction_band_eV": 0.58}], "formation_energy_with_fermi_level_at_valence_band_top_eV": {"+1": 0.34, "0": 1.38, "-1": 2.1}, "formation_energy_with_fermi_level_in_mid_gap_eV": 1.07, "growth_for_these_energies": {"favours_the_defect": "most", "chemical_potentials_from_elements_at_0_K_eV": {"As": -0.16, "Ge": 0.0}, "in_equilibrium_with": ["the phases into which the crystal would decompose, in its place", "elemental Ge", "solid GeAsS (structure by analogy)", "solid GeS₂ from the Materials Project"]}, "capture_of_a_carrier": {"check_of_the_relaxation_energy": {"method": "r²SCAN+rVV10 in VASP, on its own structures, corrected for each cell's size", "in_the_first_supercell_at_one_k_point_eV": 0.66, "in_144_atoms_with_four_k_points_eV": 0.6, "note": "If the defect's level is nearly degenerate, those four can hide a real Jahn–Teller distortion, and that cell's value may itself be too low."}, "charge_before": 0, "captures": "electron", "zero_phonon_line_eV": 0.73, "relaxation_energy_eV": 0.66, "mean_phonon_energy_meV": null, "huang_rhys_factor": null, "classical_barrier_to_nonradiative_capture_eV": 0.0, "emission_peak_if_radiative_eV": null, "emission_width_at_300_K_eV": null}}, "bader_charges": {"method": "Bader's partition of r²SCAN+rVV10's density in our DFT code, on VASP's structures and spins, in units of e. They are usually much smaller than formal charges.", "by_the_cell's_charge": {"+1": {"atom_that_it_replaces": 0.75, "nearest_neighbours": [{"element": "Se", "count": 2, "mean_charge": -0.52, "in_the_perfect_crystal": -0.68}, {"element": "S", "count": 1, "mean_charge": -0.72, "in_the_perfect_crystal": -0.86}]}, "−1": {"guest": 0.18, "atom_that_it_replaces": 0.75, "nearest_neighbours": [{"element": "Ge", "count": 1, "mean_charge": 0.61, "in_the_perfect_crystal": 0.74}, {"element": "Se", "count": 2, "mean_charge": -0.57, "in_the_perfect_crystal": -0.68}]}}}, "second_code": {"method": "Our DFT code repeated the stable states in r²SCAN+rVV10 as single points on VASP's structures and spins, with its own PAW files and its own energies of the elements. It then searched each for a lower electronic state, with the spin free and the atoms held. The structures, the band edges, any change in a larger supercell and any hydrogen-like estimate are taken from the first calculation, so those aren't checked.", "levels_above_valence_band": {"(+1/−1)": {"VASP_eV": 0.88, "dft_eV": 0.89, "difference_as_percent_of_the_gap": 0.7}}, "formation_energy_from_the_elements_in_mid_gap": {"VASP_eV": 0.92, "dft_eV": 0.91, "difference_as_percent": -0.5}, "search_by_charge": {"+1": "It found no state more than 0.05 eV lower.", "−1": "It found no state more than 0.05 eV lower."}}}, "HSE06": {"method": {"name": "HSE06 supercell at one k-point, with the atoms relaxed from where r²SCAN+rVV10 left them after a search in PBEsol, and corrected for its size, with r²SCAN+rVV10's changes of energy in a larger supercell of 144 atoms at four k-points", "program": "Our DFT code, after the semilocal runs in VASP 6.6.1, with our own scripts for the search, the relaxations and the size correction", "known_error": "As it's run here, 19 levels of single donors were 0.10 eV from measured ones on average, or 32% of their mean depth. It gave no value for 1 more, which may be the harder ones. The tests of the method as it's run here weren't blind: the calculation, and our rules for which values count, were refined after results on those cases had been seen, though nothing was fitted to them. With an earlier build of VASP, no larger supercell and the atoms held, a blind test missed our pass mark on 20 donors, whose depths were 0.13 eV from measured ones on average (59% of the mean depth)."}, "values": {"host_band_gap_eV": 1.47, "stable_charges": [1, -1], "transition_levels": [{"charges": "+1/-1", "above_valence_band_eV": 0.93, "below_conduction_band_eV": 0.53}]}}, "DD-RSH-CAM": {"method": {"name": "DD-RSH-CAM supercell at one k-point, with the atoms relaxed from where r²SCAN+rVV10 left them after a search in PBEsol, and corrected for its size, with r²SCAN+rVV10's changes of energy in a larger supercell of 144 atoms at four k-points", "program": "Our DFT code, after the semilocal runs in VASP 6.6.1, with our own scripts for the search, the relaxations and the size correction", "known_error": "As it's run here, 20 levels of single donors were 0.15 eV from measured ones on average, or 50% of their mean depth, and mostly too deep. The tests of the method as it's run here weren't blind: the calculation, and our rules for which values count, were refined after results on those cases had been seen, though nothing was fitted to them. With an earlier build of VASP, no larger supercell and the atoms held, a blind test missed our pass mark on 17 donors, whose depths were 0.19 eV from measured ones on average (79% of the mean depth)."}, "values": {"host_band_gap_eV": 1.41, "stable_charges": [1, -1], "transition_levels": [{"charges": "+1/-1", "above_valence_band_eV": 0.93, "below_conduction_band_eV": 0.49}]}}}, "formation_energy_from_the_elements_in_mid_gap": {"about": "The guest comes from its element at 0 K, and any atom that it replaces returns to its own, so no compound limits their chemical potentials. The Fermi level is in the middle of HSE06's gap, and each method has its own lowest charge there. The elements have r²SCAN's structures and magnetic orders in each method, but for weak moments and moves worth under 0.05 eV, and any change that r²SCAN found in a larger supercell is added in each. Unless it's noted otherwise, the r²SCAN and rev-vdW-DF2 values are VASP's, shifted by our DFT code's difference from it on single points in r²SCAN. The HSE06 value comes from the same code and supercells as its levels, with no dispersion forces. The rev-vdW-DF2 value comes from single points in VASP on r²SCAN's structures and spins, at each charge within 0.5 eV of the lowest in r²SCAN. HSE06's and rev-vdW-DF2's formation energies haven't been checked against measurements.", "r²SCAN+rVV10": {"program": "VASP, shifted towards our DFT code", "charge": 1, "energy_eV": 0.91}, "HSE06": {"program": "our DFT code", "charge": 1, "energy_eV": 0.89, "by_charge_with_fermi_level_at_valence_band_top_eV": {"+1": 0.15, "−1": 2.02}}, "rev-vdW-DF2": {"program": "VASP, shifted towards our DFT code", "charge": 1, "energy_eV": 0.91}, "agreement": {"on_the_sign": "they agree", "spread_eV": 0.02, "spread_as_percent_of_the_mean_size": 2}}, "explaining_quantities": {"about": "These are for the first supercell, and the charges that came out stable, except those whose energy is only an estimate. Each functional relaxes from the last one's structure, and stops once it's predicted to gain under 8 meV more (16 in r²SCAN, after its first step), so distances may be a few hundredths of an Å off its own minimum, or still the last one's. One k-point can split bonds that should be equal, by as much as 6% for a soft centre in a narrow gap, and so a splitting of that size doesn't show a real distortion. A guest's move off its site may be false too. Orbitals are Kohn–Sham ones at the supercell's one k-point, which misses the band edges, and count from that functional's own valence-band top with no correction for the cell's charge, so they aren't transition levels. The nearest atoms needn't all be bonded.", "host_band_edges_on_r²SCAN+rVV10's_structure_with_the_mean_potentials_aligned": {"r²SCAN+rVV10": {"valence_band_top_eV": 0.0, "conduction_band_bottom_eV": 1.1}, "HSE06": {"valence_band_top_eV": -0.16, "conduction_band_bottom_eV": 1.3}}, "host_static_permittivity_in_r²SCAN_principal_values": [17.0, 17.6, 21.9], "r²SCAN+rVV10": {"moments_and_shares": "within VASP's atomic spheres", "nearest_atoms_of_the_replaced_atom_Å": {"S": [2.44], "Se": [2.56, 2.58]}, "by_charge": {"+1": {"no_atom_moved_in_this_functional": true, "nearest_atoms_Å": {"S": [2.3], "Se": [2.45, 2.45]}, "guest_off_its_site_Å": 0.25, "largest_move_of_a_host_atom_Å": 0.17, "the_cell's_moment_μB": 0, "highest_filled_orbital": {"eV": -0.19, "percent_on_the_guest": 0}, "lowest_empty_orbital": {"eV": 1.13, "percent_on_the_guest": 8}}, "-1": {"nearest_atoms_Å": {"Se": [2.46, 2.5], "Ge": [2.59, 3.02]}, "guest_off_its_site_Å": 0.95, "largest_move_of_a_host_atom_Å": 0.47, "the_cell's_moment_μB": 0, "highest_filled_orbital": {"eV": -0.05, "percent_on_the_guest": 21}, "lowest_empty_orbital": {"eV": 1.17, "percent_on_the_guest": 6}}}}, "HSE06": {"moments_and_shares": "Hirshfeld's and Voronoi's, in our DFT code", "nearest_atoms_of_the_replaced_atom_Å": {"S": [2.43], "Se": [2.56, 2.56]}, "by_charge": {"+1": {"nearest_atoms_Å": {"S": [2.29], "Se": [2.43, 2.43]}, "guest_off_its_site_Å": 0.24, "largest_move_of_a_host_atom_Å": 0.16, "the_cell's_moment_μB": 0, "highest_filled_orbital": {"eV": -0.2, "percent_on_the_guest": 1}, "lowest_empty_orbital": {"eV": 1.51, "percent_on_the_guest": 5}}, "-1": {"nearest_atoms_Å": {"Se": [2.43, 2.47], "Ge": [2.57]}, "guest_off_its_site_Å": 0.93, "largest_move_of_a_host_atom_Å": 0.52, "the_cell's_moment_μB": 0, "highest_filled_orbital": {"eV": -0.1, "percent_on_the_guest": 17}, "lowest_empty_orbital": {"eV": 1.55, "percent_on_the_guest": 4}}}}, "DD-RSH-CAM": {"moments_and_shares": "Hirshfeld's and Voronoi's, in our DFT code", "nearest_atoms_of_the_replaced_atom_Å": {"S": [2.44], "Se": [2.56, 2.57]}, "by_charge": {"+1": {"nearest_atoms_Å": {"S": [2.29], "Se": [2.44, 2.44]}, "guest_off_its_site_Å": 0.24, "largest_move_of_a_host_atom_Å": 0.17, "the_cell's_moment_μB": 0, "highest_filled_orbital": {"eV": -0.18, "percent_on_the_guest": 1}, "lowest_empty_orbital": {"eV": 1.47, "percent_on_the_guest": 5}}, "-1": {"nearest_atoms_Å": {"Se": [2.44, 2.48], "Ge": [2.58]}, "guest_off_its_site_Å": 0.93, "largest_move_of_a_host_atom_Å": 0.51, "the_cell's_moment_μB": 0, "highest_filled_orbital": {"eV": -0.08, "percent_on_the_guest": 18}, "lowest_empty_orbital": {"eV": 1.5, "percent_on_the_guest": 4}}}}}, "structure": {"host": {"relaxed_in": "r²SCAN+rVV10", "relaxed_by": "our DFT code", "cell": {"a": 5.879, "b": 5.879, "c": 11.485, "alpha": 101.76, "beta": 102.22, "gamma": 100.71}, "sites": [["Ge", "2i", 0.1277, 0.246, 0.1248], ["Ge", "2i", 0.2418, 0.616, 0.6208], ["Ge", "2i", 0.2437, 0.8702, 0.3798], ["Ge", "2i", 0.3627, 0.2547, 0.8678], ["Se", "2i", 0.2075, 0.697, 0.1512], ["Se", "2i", 0.2975, 0.8064, 0.8498], ["Se", "2i", 0.3033, 0.2989, 0.3545], ["S", "2i", 0.1889, 0.2112, 0.6502]], "starting_structure": "an ordered model of a disordered alloy, made by putting other elements into a structure from the Materials Project or the Crystallography Open Database and relaxing it with the learned potential PET-OMat"}, "defect_in_r²SCAN+rVV10": {"supercell_vectors_Å": [[-11.759, 0.017, -0.021], [3.539, -2.952, -10.849], [-3.71, -11.548, 0.007]], "the_16_nearest_atoms_from_the_guest_by_charge_Å": {"+1": [["S", -2.25, -0.43, -0.19], ["Se", 0.0, 2.44, -0.14], ["Se", 0.6, -0.44, -2.34], ["Se", 1.09, -3.26, -0.06], ["S", 3.53, -0.41, -0.08], ["S", -1.3, 1.15, 3.16], ["Ge", -0.29, -2.22, 2.87], ["Ge", -2.22, -2.9, 0.22], ["Ge", 2.19, 0.76, 2.86], ["Ge", -2.84, 0.01, -2.62], ["Ge", 2.58, 2.9, 0.23], ["Ge", -0.48, 2.88, -2.69], ["Ge", 3.17, -0.08, -2.46], ["Ge", 0.69, -3.02, -2.57], ["Se", 2.24, -1.78, 3.15], ["Se", -1.81, -3.36, -2.27]], "-1": [["Se", -1.0, 2.24, -0.2], ["Se", -0.19, -0.72, -2.39], ["Ge", 1.56, 2.07, -0.02], ["Ge", 1.27, 0.35, 2.72], ["S", 2.87, -1.02, -0.41], ["S", -3.45, -0.75, -0.27], ["Se", 0.24, -3.63, -0.25], ["Ge", 2.36, -0.58, -2.77], ["S", -2.23, 0.77, 2.96], ["Se", 2.11, 1.94, -2.49], ["Ge", -1.21, -2.58, 2.56], ["Se", 1.32, -2.17, 2.93], ["Ge", -1.34, 2.48, -2.75], ["Ge", -0.26, -3.27, -2.7], ["Ge", 2.8, -3.37, -0.04], ["Ge", -3.2, -3.06, 0.05]]}}}, "notes": {"on all the methods": ["Charges from +3 to −1 were calculated, in a supercell of 64 atoms whose images lie 11.8 Å apart. There, at one mean-value k-point, away from Γ, VASP relaxed 97 defect structures with PBEsol, and then, with r²SCAN+rVV10, the best at each charge that the defect held. A relaxation stops, often at its first step in the second functional, once it is predicted to gain under 4 meV more in the first or 8 meV in the second (16 after its first step), and that gain is counted. One that runs out of steps may have up to 50 meV left. The size correction (after Kumagai and Oba) uses a static permittivity of 17 to 22 by axis. Of the structures in PBEsol, 28 began from random distortions on the reported site, at charges of +1, 0 and −1, and 14 of these came to no usable end. Where PBEsol left other forms near the best there, the lowest few were relaxed in r²SCAN+rVV10 too. Last, three in PBEsol began from the best structure of a nearby charge. That stage found no clearly lower state that is counted. Each of three sites of Ge had its own search through the charges. The numbers here are for the site Ge3, on which the defect costs least in r²SCAN+rVV10, to within 0.05 eV, at a charge of −1. Of the four sites that Ge has, only three were calculated.", "The levels on the other sites are only for information, and are from r²SCAN+rVV10's energies in the first supercell, counted from HSE06's valence-band top. On Ge1 it costs 0.10 eV less in mid-gap, and has (+1/0) shallow, about 0.011 eV from the conduction-band bottom by a hydrogen-like model. On Ge2 it costs 0.01 eV more in mid-gap, and has (+1/−1) at 1.02 eV.", "Only the nearest neighbours are listed, so longer bonds may be left out.", "An element's sites are numbered in the order in which the structure lists them.", "Every value leaves out spin–orbit coupling, which in r²SCAN+rVV10 hardly changes the host's gap.", "The host was relaxed with its symmetry kept. On a coarser k-mesh that both codes took, VASP's gap with the supercell's PAW files differs from our DFT code's in HSE06 by −0.006 eV (−0.4%), and in DD-RSH-CAM by +0.026 eV (+1.8%).", "DD-RSH-CAM's share of exact exchange comes from the electronic permittivity in r²SCAN, and wasn't made self-consistent. Fitted to the screening in the random-phase approximation on r²SCAN's bands, its inverse range is 1.24 Å⁻¹.", "The search can still miss a lower structure. In 91 settled defects of a random sample, twelve further random starting structures at each charge that they held lowered the least energy at some Fermi level by over 0.1 eV in 11, in r²SCAN's first supercell. The median of those falls was 0.4 eV (17% of the gap), and the largest 1.9 eV. Counting unstable charges too, 27 of 424 states fell by over 0.1 eV. This record's values include no such further random structures.", "To scale any error here, 0.1 eV is 6.9% of this crystal's gap in HSE06. The tests and other runs of ours that the methods' notes cite mostly used earlier builds of the programs."], "on r²SCAN+rVV10": ["Aligned by the mean electrostatic potential, HSE06's valence-band top lies 0.16 eV below r²SCAN+rVV10's, and its conduction-band bottom 0.19 eV above r²SCAN+rVV10's, whose gap is 1.10 eV with the supercell's settings. Unless it is said below, a deep level stays put while those edges move, so its depth changes by that edge's shift.", "With r²SCAN+rVV10, VASP also relaxed the states that are stable or nearly so in a larger supercell, of 144 atoms whose images lie 15.6 Å apart, and corrected them likewise. That changed their energies by −0.01 eV at +1, 0.00 eV at 0 and −0.02 eV at −1. In that cell they and the perfect crystal were last relaxed with four k-points in place of one, which by itself changed their energies by up to 0.02 eV. The results include those changes, while the structures and the relaxation that follows a capture are the first cell's. Any other charge takes the change of the nearest one that was repeated. Counting from the valence-band top, the first cell alone gave (+1/−1) at 0.88 eV.", "The level (+1/−1) takes more than one electron at once (negative U), and there the charge 0 lies 0.15 eV higher.", "At a charge of +1, it has 1 S at 2.30 Å and 2 Se at 2.45 Å, where Ge had 1 S at 2.43 Å and 2 Se at 2.56 Å. At a charge of −1, it has 2 Se at 2.46 to 2.50 Å and 1 Ge at 2.59 Å, where Ge had 1 S at 2.43 Å and 2 Se at 2.56 Å (of which 1 S is now 3.54 Å away), and lies 1.0 Å off the site.", "These energies put the crystal 31 meV per atom above its competing phases of other formulas, so it is taken as level with them, which narrows the chemical potentials' range or fixes them.", "At a charge of 0 the defect can capture an electron from the conduction-band bottom, which frees 0.73 eV. The atoms then move, by 8.7 amu^½ Å in mass-weighted distance, and give 0.66 eV to phonons, so the emission peaks at 0.07 eV. Of that relaxation, 0.07 eV is the correction for the cell's size, mostly for the ions' polarisation beyond it. The motion and its forces are only those within the cell. The two states' parabolas cross 0.00 eV up, which is the classical barrier to capture without light. Any error in HSE06's gap passes into these energies. This capture is at the level (0/−1), 0.72 eV above the valence-band top and 0.73 eV below the conduction-band bottom. That isn't among the levels above, since the state at a charge of 0 misses being stable by 0.15 eV where it comes nearest. In that state, with one unpaired electron and 56% of the atoms' spin on one As, it has 2 Se at 2.42 Å, where Ge had 1 S at 2.43 Å and 2 Se at 2.56 Å (of which 1 S is now 3.00 Å away), and lies 0.3 Å off the site. With the atoms held, the captured electron's level lies near its band as the supercell's own run has that, which needn't be at the edge from which these energies count. So it may be mixed with that band's states, which would weaken the forces, and the phonons' energy, the Huang–Rhys factor and any emission's width aren't settled. By these energies so much of what the capture frees goes to phonons that it would hardly give light, so its peak is only for information. In our tests of an earlier version of this method in GaN, emission peaks were 0.15 to 0.9 eV too low, or 4 to 26% of its gap.", "The chemical potentials rest on energies at 0 K in r²SCAN+rVV10, by our DFT code, of the elements, the host and any competing phases, each relaxed within its symmetry and searched for lower magnetic states in small cells. Those phases were picked from lists of known and predicted crystals by earlier calculations and learned potentials' estimates, so one may have been missed. Unmeasured cells that seem to be only the host with a little of the guest weren't counted.", "The potentials depend on a compound of which our lists have no measured structure. If it isn't really so stable, the defect would usually cost less."], "on HSE06": ["Our DFT code then relaxed the perfect cell and three of the defect's structures in HSE06, on the same lattice but without dispersion forces. The perfect cell's atoms moved by up to 0.02 Å, which gained 0.02 eV, and the defect's structures were given the same moves beforehand. The valence-band top and the gap of 1.47 eV are HSE06's by our DFT code for the crystal's own cell, whose atoms were relaxed likewise, but on a k-mesh and with its symmetry kept. That widened the gap by 0.01 eV.", "At each structure's end our DFT code searched for a lower electronic state, with the net spin free. The atoms were held in that search, so it can miss a state that is lower only once they have moved. For the states that count it found none more than 0.03 eV lower.", "With r²SCAN+rVV10, VASP also relaxed the states that are stable or nearly so in a larger supercell, of 144 atoms whose images lie 15.6 Å apart, and corrected them likewise. That changed their energies by −0.01 eV at +1, 0.00 eV at 0 and −0.02 eV at −1. In that cell they and the perfect crystal were last relaxed with four k-points in place of one, which by itself changed their energies by up to 0.02 eV. HSE06 wasn't run in that cell, and its energies at those charges are given the same changes. Any other charge takes the change of the nearest one that was repeated.", "As the Fermi level rises through the gap, the defect's charge goes from +1 to −1. (+1/−1) lies 0.93 eV above the valence-band top and 0.53 eV below the conduction-band bottom. It takes more than one electron at once (negative U), and there the charge 0 lies 0.20 eV higher.", "Counting from the valence-band top, the study from r²SCAN+rVV10's energies, in HSE06's gap of 1.46 eV on r²SCAN's structure, has (+1/−1) at 0.88 eV.", "At a charge of +1, it has 1 S at 2.29 Å and 2 Se at 2.43 Å, where Ge had 1 S at 2.43 Å and 2 Se at 2.56 Å. At a charge of −1, it has 2 Se at 2.43 to 2.47 Å and 1 Ge at 2.57 Å, where Ge had 1 S at 2.43 Å and 2 Se at 2.56 Å (of which 1 S is now 3.51 Å away), and lies 0.9 Å off the site.", "The defect's own relaxation in HSE06 gained 0.01 eV at +1, 0.02 eV at 0 and 0.03 eV at −1.", "The following capture's numbers are only for information, and aren't settled, since one of its two states isn't counted as stable. At a charge of 0 the defect can capture an electron from the conduction-band bottom, which frees 0.73 eV. The atoms then move, by 8.5 amu^½ Å in mass-weighted distance, and give 0.71 eV to phonons, so the emission peaks at 0.02 eV. Of that relaxation, 0.08 eV is the correction for the cell's size, mostly for the ions' polarisation beyond it. The motion and its forces are only those within the cell. By the forces that set off that motion, the phonons' mean energy is 12 meV, and so the Huang–Rhys factor is 60. That makes the band 0.21 eV wide at half its height in the cold, and 0.45 eV at 300 K. The two states' parabolas cross 0.00 eV up, which is the classical barrier to capture without light. Any error in HSE06's gap passes into these energies. This capture is at the level (0/−1), 0.73 eV above the valence-band top and 0.73 eV below the conduction-band bottom. That isn't among the levels above, since the state at a charge of 0 misses being stable by 0.20 eV where it comes nearest. In that state, with one unpaired electron and 53% of the atoms' spin on one As, it has 2 Se at 2.41 Å, where Ge had 1 S at 2.43 Å and 2 Se at 2.56 Å (of which 1 S is now 3.04 Å away), and lies 0.4 Å off the site."], "on DD-RSH-CAM": ["Our DFT code then relaxed the perfect cell and three of the defect's structures in DD-RSH-CAM, on the same lattice but without dispersion forces. The perfect cell's atoms moved by up to 0.02 Å, which gained 0.01 eV, and the defect's structures were given the same moves beforehand. The valence-band top and the gap of 1.41 eV are DD-RSH-CAM's by our DFT code for the crystal's own cell, whose atoms were relaxed likewise, but on a k-mesh and with its symmetry kept. That hardly changed the gap. DD-RSH-CAM's share of exact exchange falls from 100% at short range to 8% at long range, which is the inverse of the crystal's electronic permittivity, and is half way between at 0.4 Å.", "At each structure's end our DFT code searched for a lower electronic state, with the net spin free. The atoms were held in that search, so it can miss a state that is lower only once they have moved. For the states that count it found none more than 0.03 eV lower.", "With r²SCAN+rVV10, VASP also relaxed the states that are stable or nearly so in a larger supercell, of 144 atoms whose images lie 15.6 Å apart, and corrected them likewise. That changed their energies by −0.01 eV at +1, 0.00 eV at 0 and −0.02 eV at −1. In that cell they and the perfect crystal were last relaxed with four k-points in place of one, which by itself changed their energies by up to 0.02 eV. DD-RSH-CAM wasn't run in that cell, and its energies at those charges are given the same changes. Any other charge takes the change of the nearest one that was repeated.", "As the Fermi level rises through the gap, the defect's charge goes from +1 to −1. (+1/−1) lies 0.93 eV above the valence-band top and 0.49 eV below the conduction-band bottom. It takes more than one electron at once (negative U), and there the charge 0 lies 0.20 eV higher.", "Counting from the valence-band top, the study from r²SCAN+rVV10's energies, in HSE06's gap of 1.5 eV, has (+1/−1) at 0.88 eV. That puts (+1/−1) 0.58 eV below HSE06's conduction-band bottom.", "At a charge of +1, it has 1 S at 2.29 Å and 2 Se at 2.44 Å, where Ge had 1 S at 2.43 Å and 2 Se at 2.56 Å. At a charge of −1, it has 2 Se at 2.44 to 2.48 Å and 1 Ge at 2.58 Å, where Ge had 1 S at 2.43 Å and 2 Se at 2.56 Å (of which 1 S is now 3.51 Å away), and lies 0.9 Å off the site.", "The defect's own relaxation in DD-RSH-CAM gained 0.01 eV at +1, 0.02 eV at 0 and 0.03 eV at −1.", "The following capture's numbers are only for information, and aren't settled, since one of its two states isn't counted as stable. At a charge of −1 the defect can capture a hole from the valence-band top, which frees 0.72 eV. The atoms then move, by 8.5 amu^½ Å in mass-weighted distance, and give 0.67 eV to phonons, so the emission peaks at 0.06 eV. Of that relaxation, 0.04 eV is the correction for the cell's size, mostly for the ions' polarisation beyond it. The motion and its forces are only those within the cell. By the forces that set off that motion, the phonons' mean energy is 7 meV, and so the Huang–Rhys factor is 99. That makes the band 0.16 eV wide at half its height in the cold, and 0.44 eV at 300 K. The two states' parabolas cross 0.00 eV up, which is the classical barrier to capture without light. Any error in DD-RSH-CAM's gap passes into these energies. This capture is at the level (0/−1), 0.72 eV above the valence-band top and 0.69 eV below the conduction-band bottom. That isn't among the levels above, since the state at a charge of 0 misses being stable by 0.20 eV where it comes nearest. In that state, with one unpaired electron and 51% of the atoms' spin on one As, it has 2 Se at 2.41 Å, where Ge had 1 S at 2.43 Å and 2 Se at 2.56 Å (of which 1 S is now 3.03 Å away), and lies 0.4 Å off the site."]}, "run_times": ["HSE06 single point, with a search for lower states, in our DFT code, 2 runs (64 atoms): 130 to 206 s each on 8 vCPUs (AMD EPYC).", "HSE06 relaxation, with a search for lower states, in our DFT code, 4 runs (64 atoms): 131 to 812 s each on 8 vCPUs (AMD EPYC, Intel Xeon).", "HSE06 band edges of the host in our DFT code (16 atoms): 18 s on 16 vCPUs (AMD EPYC).", "HSE06 relaxation of the host's own cell in our DFT code (16 atoms): 236 s on 8 vCPUs (Intel Xeon).", "HSE06 band edges of the host in our DFT code (16 atoms): 35 s on 8 vCPUs (AMD EPYC).", "DD-RSH-CAM single point, with a search for lower states, in our DFT code, 2 runs (64 atoms): 311 to 638 s each on 8 vCPUs (AMD EPYC).", "DD-RSH-CAM relaxation, with a search for lower states, in our DFT code, 4 runs (64 atoms): 286 to 920 s each on 8 vCPUs (AMD EPYC, Intel Xeon).", "DD-RSH-CAM band edges of the host in our DFT code (16 atoms): 32 s on 16 vCPUs (AMD EPYC).", "DD-RSH-CAM relaxation of the host's own cell in our DFT code (16 atoms): 495 s on 8 vCPUs (Intel Xeon).", "DD-RSH-CAM band edges of the host in our DFT code (16 atoms): 177 s on 8 vCPUs (Intel Xeon).", "HSE06 single point of a reference in our DFT code, 2 runs (2 atoms): 16 to 28 s each on 8 vCPUs (AMD EPYC).", "r²SCAN+rVV10 single point, with a search for lower states, in our DFT code, 3 runs (64 atoms): 68 to 227 s each on 8 vCPUs (AMD EPYC, Intel Xeon).", "r²SCAN+rVV10 single point of a reference in our DFT code, 2 runs (2 atoms): 3 to 7 s each on 8 vCPUs (AMD EPYC, Intel Xeon)."]}